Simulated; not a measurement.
{"formula": "Sr3Au6Sn2Si", "space_group": "P-3m1", "property": "orbital make-up of the electronic states", "method": {"name": "r²SCAN, with Löwdin's projections of the states", "program": "our DFT code", "known_error": "In our tests on 61 crystals, our DFT code and VASP agreed within 0.05 eV on a centre and 1 point on a share nine times in ten, but another choice of orbitals often changes a share by 10 to 60% of itself, and typically moves a centre by 0.1 eV, or by 0.3 for an early metal's d and 0.7 for a metal's p."}, "notes": ["Our DFT code projects the states on free atoms' orbitals, made orthogonal by Löwdin's method, and our own script averages over energy, so counts and shares are approximate.", "A shell's centre is the mean energy of the middle 80% of its filled states, over all its element's atoms, and its marks are the means around their 10% and 90% points. Its count includes its share of the bonds, so a formally empty shell has one too.", "Energies are from the Fermi level, and states are counted down to −12 eV, or −17 for Sn 5s, Sn 5p and Si 3p. A shell may have gaps between its marks, so its centre is a mean and needn't be a level. Weight in a distant band can pull a mark far out, and the centre too.", "Densities of states are of both spins, and are converged to about 5%, except beside narrow peaks and in dips. Those at the Fermi level are averaged over about 0.1 eV, so beside a steep edge they take in its tail.", "The rest of the states lies in shells that aren't named, such as most elements' outer s, or in no orbital, as between the atoms. Most metals' empty p shells aren't projected on, so their neighbours' counts and shares take in part of that weight.", "The empty d shell of Sr is projected on for the shares, and not for the counts.", "The d shell of Sr is wide enough to take in part of the neighbours' states, so its weight at the Fermi level can be too high.", "These states are calculated without spin–orbit coupling, which would split Au 5d and Sn 5p."], "values": {"filled_shells": {"Au 5d": {"electrons_per_atom": 9.7, "centre_eV": -4.85, "lower_mark_eV": -6.0, "upper_mark_eV": -3.8}, "Sn 5s": {"electrons_per_atom": 1.7, "centre_eV": -7.08, "lower_mark_eV": -8.8, "upper_mark_eV": -2.8}, "Sn 5p": {"electrons_per_atom": 3.2, "centre_eV": -2.3, "lower_mark_eV": -5.5, "upper_mark_eV": -0.5}, "Si 3p": {"electrons_per_atom": 3.5, "centre_eV": -4.18, "lower_mark_eV": -6.8, "upper_mark_eV": -0.7}}, "states_at_the_fermi_level_per_eV_per_atom": 0.35, "mean_states_per_eV_per_atom_in_ranges_from_the_fermi_level": {"−1.5 to 0 eV": 0.33, "−0.3 to 0 eV": 0.32, "0 to 0.3 eV": 0.31, "0 to 1.5 eV": 0.4}, "shares_at_the_fermi_level_percent": {"Sr 4d": 28, "Sn 5p": 21, "Au 5d": 8, "Si 3p": 7, "Sn 5s": 1, "the rest": 34}, "states_at_the_fermi_level_per_eV_per_atom_of_its_element": {"Sr 4d": 0.39, "Au 5d": 0.058, "Sn 5s": 0.031, "Sn 5p": 0.44, "Si 3p": 0.31}}, "structure": {"cell": {"a": 6.529, "c": 8.36}, "sites": [["Sr", "1a", 0, 0, 0], ["Sr", "2d", "1/3", "2/3", 0.3262], ["Au", "6i", 0.1747, 0.8253, 0.6732], ["Sn", "2d", "1/3", "2/3", 0.9181], ["Si", "1b", 0, 0, 0.5]], "relaxed_in": "r²SCAN", "starting_structure": "a calculated one from the Alexandria database"}, "ground_state": {"method": "r²SCAN", "program": "our DFT code", "energy_above_hull_meV_per_atom": 105, "magnetic_order": "none"}, "notes_on_the_results": {"notes": ["Within 1.5 eV of the Fermi level the density of states, per eV and atom and averaged over about 0.1 eV, is highest (0.60) at the upper end of that range. Within 1.5 eV of the Fermi level it is lowest (0.22) at the lower end of that range."]}, "run_times": {"this_property": ["Our DFT code, r²SCAN single point with density of states, 2 runs (12 atoms, 245 k-points, 1,152-point k-mesh for the density of states): 38 to 66 s each on 16 vCPUs (Intel Xeon).", "Of these, the runs added for the analysis of the shells (methods run: r²SCAN) used 18 vCPU-minutes.", "Of these, the runs added for the analysis of the Fermi level (methods run: r²SCAN) used 10 vCPU-minutes.", "A calculation may also rest on runs that weren't added for it."]}}